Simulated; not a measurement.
{"material": "amorphous TaYO₄ on Si", "family": "amorphous insulators on silicon, germanium and other cubic channels", "design": {"channel": "Si", "host": "Y", "guest": "Ta", "share": 0.5, "nitrogen": 0}, "what": "one periodic stack of amorphous TaYO₄ and Si(001), with two interfaces", "formula": "Ta18Y18O88Si88", "method": "A stack is periodic, with two abrupt interfaces on Si(001), and has no native oxide, interlayer, hydrogen or fixed charge. The insulator has just enough extra anions to take the electrons of the faces' cut bonds. The insulator was melted and quenched between the faces by the learned potential PET-MAD, with every mass set to 25 u, under restraints that keep the channel whole, its back bonds free of anions, the anions apart and the film unpolarised. Then r²SCAN relaxed it for up to about eight steps at one k-point, with the channel's inner planes held, and lined up the two sides by the potentials at their atoms. The insulator's edges are medians over 6 cells of the glass alone, which PET-MAD quenched and r²SCAN relaxed. They are from PBE0 with 1/ε∞ of exact exchange, in one snapshot of PET-MAD's zero-point and 300 K vibrations. The channel's edges are HSE06's at r²SCAN's lattice, with the valence edge raised as spin–orbit coupling raises r²SCAN's. The code is our DFT code, but for the channel's lattice and spin–orbit shift and the glass's ε∞, which are VASP's.", "check_against_measurements": {"summary": "This method failed its check, against internal photoemission from one group on 12 channels and photoemission from seven groups on silicon. Between channels, a change in the insulator's conduction edge over the channel's valence edge was 0.68 eV off (root mean square), where 0.5 was allowed and predicting no change gives 0.70. A change of insulator was 0.69 eV off for electrons, against 0.64, and 0.87 for holes, against 0.92. Without silica, both were about twice as far off as predicting no change. Against internal photoemission, the conduction edges of insulators other than silica lay 0.5 eV too low on silicon, on average, and 0.5 eV too high on germanium. Barriers for holes were 0.7 eV too high on average, and Al₂O₃'s and HfO₂'s on silicon 0.9 to 2.3 eV too high. Nine of the alloy channels weren't compared, SiGe among them. The channel's gap, which the barrier for electrons subtracts, is unchecked, as are the density, the permittivity and the bonds.", "properties": {}}, "caveats": ["The potential feels no long-range field, and it sets where the ions near the interface end up, and so the interface's dipole. Melting eight pairs again in r²SCAN moved their mean barriers by up to 0.7 eV, and the standard errors leave that out.", "A stack has a gap if r²SCAN gives it over 0.3 eV at its one k-point. The others are averaged in, and the mean is unsound if they are the majority.", "By our own rule, a cell is partly crystallised if its cations' strongest Bragg peak is over half a perfect crystal's. Glassy ones have 0.15 to 0.4 of it, and some lie between.", "The hybrid's gaps of these glasses can miss those of real films by about 2 eV either way. Silica's is 9.9 eV against a measured 8.9 (Afanas'ev and Stesmans, 2000)."], "against_photoemission": "This very pair wasn't compared. In the check's Ta₂O₅ on Si, the barrier for holes is 0.53 eV above one group's measured value. In the check's Y₂O₃ on Si, the insulator's conduction edge over the channel's valence edge is 0.13 eV below the median of 2 series of measurements (whose values span 0.4 eV), and the barrier for holes is 0.14 eV below the median of 2 series of measurements (whose values span 0.8 eV). This design may miss by another amount.", "this_stack": {"electron_barrier_ev": 1.313, "hole_barrier_ev": 3.497, "r2scan_gap_at_one_k_point_ev": 1.193}, "mean_of_all_stacks": {"electron_barrier_ev": 1.166, "hole_barrier_ev": 3.645, "percent_with_a_gap": 100.0}, "partly_crystallised": false, "strongest_bragg_peak_of_the_cations": 0.257, "mean_atom_of_the_channel_faces": {"bonds_to_insulator_anions": 2.0, "bonds_to_insulator_cations": 0.0, "bonds_along_the_face": 0.0, "share_with_under_four_bonds": 0.0}, "largest_force_left_ev_angstrom": 0.705, "quench_ps": 13.8, "structure_from_learned_potential": {"lattice_angstrom": [[10.88, 0.0, 0.0], [0.0, 10.88, 0.0], [0.0, 0.0, 30.425]], "sites_fractional": [["Si", 0.9869, 0.9809, 0.443], ["Si", 0.2704, 0.2815, 0.4495], ["Si", 0.0124, 0.5146, 0.4465], ["Si", 0.216, 0.7275, 0.4492], ["Si", 0.5129, 0.0068, 0.4496], ["Si", 0.7098, 0.2296, 0.4517], ["Si", 0.4839, 0.4857, 0.4551], ["Si", 0.7714, 0.7776, 0.4431], ["Si", 0.1278, 0.379, 0.4022], ["Si", 0.3718, 0.1251, 0.4065], ["Si", 0.1254, 0.8705, 0.4003], ["Si", 0.3755, 0.6279, 0.4079], ["Si", 0.6189, 0.3784, 0.4057], ["Si", 0.8703, 0.1328, 0.4067], ["Si", 0.6259, 0.8821, 0.4007], ["Si", 0.8744, 0.6256, 0.402], ["Si", 0.0003, 0.2508, 0.3595], ["Si", 0.251, 0.0027, 0.3588], ["Si", 0.9977, 0.7486, 0.3563], ["Si", 0.2542, 0.5044, 0.3585], ["Si", 0.4976, 0.249, 0.3594], ["Si", 0.7536, 0.0059, 0.3577], ["Si", 0.4996, 0.7489, 0.3596], ["Si", 0.7468, 0.4988, 0.3592], ["Si", 0.125, 0.125, 0.3129], ["Si", 0.375, 0.375, 0.3129], ["Si", 0.125, 0.625, 0.3129], ["Si", 0.375, 0.875, 0.3129], ["Si", 0.625, 0.125, 0.3129], ["Si", 0.875, 0.375, 0.3129], ["Si", 0.625, 0.625, 0.3129], ["Si", 0.875, 0.875, 0.3129], ["Si", 0.0, 0.0, 0.2682], ["Si", 0.25, 0.25, 0.2682], ["Si", 0.0, 0.5, 0.2682], ["Si", 0.25, 0.75, 0.2682], ["Si", 0.5, 0.0, 0.2682], ["Si", 0.75, 0.25, 0.2682], ["Si", 0.5, 0.5, 0.2682], ["Si", 0.75, 0.75, 0.2682], ["Si", 0.125, 0.375, 0.2235], ["Si", 0.375, 0.125, 0.2235], ["Si", 0.125, 0.875, 0.2235], ["Si", 0.375, 0.625, 0.2235], ["Si", 0.625, 0.375, 0.2235], ["Si", 0.875, 0.125, 0.2235], ["Si", 0.625, 0.875, 0.2235], ["Si", 0.875, 0.625, 0.2235], ["Si", 0.0, 0.25, 0.1788], ["Si", 0.25, 0.0, 0.1788], ["Si", 0.0, 0.75, 0.1788], ["Si", 0.25, 0.5, 0.1788], ["Si", 0.5, 0.25, 0.1788], ["Si", 0.75, 0.0, 0.1788], ["Si", 0.5, 0.75, 0.1788], ["Si", 0.75, 0.5, 0.1788], ["Si", 0.125, 0.125, 0.1341], ["Si", 0.375, 0.375, 0.1341], ["Si", 0.125, 0.625, 0.1341], ["Si", 0.375, 0.875, 0.1341], ["Si", 0.625, 0.125, 0.1341], ["Si", 0.875, 0.375, 0.1341], ["Si", 0.625, 0.625, 0.1341], ["Si", 0.875, 0.875, 0.1341], ["Si", 0.0014, 0.0004, 0.0897], ["Si", 0.2464, 0.2508, 0.0891], ["Si", 0.0081, 0.4961, 0.0877], ["Si", 0.2514, 0.7428, 0.0902], ["Si", 0.5093, 0.9945, 0.0891], ["Si", 0.7476, 0.2498, 0.0863], ["Si", 0.5052, 0.4978, 0.0864], ["Si", 0.752, 0.746, 0.0864], ["Si", 0.129, 0.371, 0.0383], ["Si", 0.3825, 0.1272, 0.0499], ["Si", 0.1295, 0.8716, 0.0478], ["Si", 0.3697, 0.6186, 0.0428], ["Si", 0.63, 0.3771, 0.0367], ["Si", 0.8759, 0.1184, 0.0428], ["Si", 0.6275, 0.8705, 0.0385], ["Si", 0.8894, 0.6238, 0.0427], ["Si", 0.98, 0.2579, 0.9962], ["Si", 0.2753, 0.9823, 0.0093], ["Si", 0.998, 0.7741, 0.9976], ["Si", 0.2766, 0.4755, 0.9915], ["Si", 0.4758, 0.258, 0.9982], ["Si", 0.7797, 0.9757, 0.9941], ["Si", 0.4678, 0.7642, 0.9983], ["Si", 0.7913, 0.4845, 0.9942], ["O", 0.2419, 0.7854, 0.4962], ["O", 0.2352, 0.1284, 0.792], ["O", 0.5374, 0.53, 0.5031], ["Ta", 0.4385, 0.5215, 0.7091], ["O", 0.7244, 0.5757, 0.5679], ["Y", 0.9629, 0.5271, 0.7214], ["O", 0.5003, 0.1649, 0.9589], ["O", 0.6209, 0.7323, 0.8252], ["O", 0.1894, 0.0558, 0.9742], ["O", 0.6834, 0.2417, 0.8149], ["Ta", 0.625, 0.6845, 0.541], ["O", 0.7998, 0.9051, 0.7692], ["O", 0.8805, 0.8648, 0.9811], ["O", 0.9478, 0.2799, 0.8503], ["O", 0.5535, 0.0956, 0.6451], ["Ta", 0.2335, 0.3122, 0.6489], ["O", 0.3692, 0.4662, 0.7638], ["O", 0.3782, 0.38, 0.4661], ["O", 0.0411, 0.5548, 0.5907], ["O", 0.6844, 0.7895, 0.909], ["O", 0.115, 0.6193, 0.4582], ["O", 0.067, 0.8766, 0.7758], ["O", 0.0102, 0.003, 0.6734], ["Ta", 0.7258, 0.6012, 0.8126], ["O", 0.7385, 0.0391, 0.9479], ["O", 0.8194, 0.0272, 0.8486], ["O", 0.7289, 0.2811, 0.5024], ["O", 0.61, 0.1196, 0.459], ["Y", 0.139, 0.1529, 0.5499], ["Y", 0.2697, 0.4506, 0.8706], ["Ta", 0.0848, 0.2137, 0.8261], ["O", 0.9093, 0.7985, 0.562], ["O", 0.2005, 0.2375, 0.4928], ["Y", 0.2601, 0.7286, 0.909], ["O", 0.2356, 0.8129, 0.8364], ["Ta", 0.9259, 0.9496, 0.8071], ["O", 0.3758, 0.3638, 0.9823], ["O", 0.8769, 0.2674, 0.5744], ["Y", 0.3614, 0.8517, 0.5442], ["O", 0.3037, 0.9376, 0.7074], ["O", 0.5315, 0.0606, 0.8574], ["O", 0.4708, 0.9314, 0.4924], ["O", 0.2062, 0.756, 0.6199], ["O", 0.6251, 0.5342, 0.8719], ["O", 0.6028, 0.3973, 0.7125], ["Y", 0.3714, 0.8006, 0.6667], ["Y", 0.8413, 0.1718, 0.9002], ["Ta", 0.5466, 0.7005, 0.8876], ["Ta", 0.0962, 0.7229, 0.8178], ["O", 0.5453, 0.1483, 0.5605], ["Y", 0.8669, 0.7047, 0.9107], ["O", 0.3463, 0.2745, 0.59], ["O", 0.3569, 0.3578, 0.6935], ["O", 0.7821, 0.5668, 0.951], ["Ta", 0.4149, 0.1101, 0.6033], ["O", 0.4881, 0.6941, 0.9517], ["O", 0.1026, 0.2374, 0.6164], ["Ta", 0.6035, 0.3623, 0.8564], ["O", 0.3078, 0.6138, 0.685], ["O", 0.5661, 0.8832, 0.6813], ["O", 0.4534, 0.9194, 0.6084], ["Ta", 0.642, 0.9385, 0.6258], ["O", 0.4936, 0.9589, 0.7735], ["O", 0.6501, 0.8339, 0.5729], ["Ta", 0.9087, 0.9451, 0.5332], ["O", 0.7851, 0.5502, 0.6678], ["O", 0.6861, 0.2919, 0.9023], ["O", 0.9916, 0.1077, 0.7845], ["Ta", 0.167, 0.1142, 0.9152], ["Y", 0.4736, 0.0645, 0.7131], ["Y", 0.3636, 0.9772, 0.8275], ["O", 0.1105, 0.4402, 0.6742], ["O", 0.8624, 0.3611, 0.7499], ["Y", 0.8937, 0.4661, 0.5562], ["O", 0.0651, 0.0599, 0.8685], ["O", 0.7032, 0.7278, 0.4872], ["O", 0.6498, 0.352, 0.5932], ["O", 0.9962, 0.02, 0.5796], ["O", 0.3908, 0.6079, 0.8765], ["Y", 0.1365, 0.0284, 0.7291], ["O", 0.1776, 0.233, 0.7138], ["O", 0.2887, 0.0347, 0.5658], ["O", 0.0085, 0.193, 0.9475], ["O", 0.0786, 0.6155, 0.7714], ["O", 0.803, 0.6352, 0.7581], ["O", 0.8812, 0.8759, 0.465], ["O", 0.782, 0.852, 0.6518], ["O", 0.7549, 0.0711, 0.6082], ["Y", 0.9229, 0.1599, 0.639], ["O", 0.3063, 0.0334, 0.8985], ["Y", 0.454, 0.4533, 0.5785], ["O", 0.4417, 0.8394, 0.8837], ["Ta", 0.7146, 0.199, 0.5591], ["O", 0.1335, 0.6131, 0.8648], ["O", 0.6767, 0.1423, 0.7369], ["Y", 0.535, 0.0027, 0.9219], ["O", 0.1886, 0.2618, 0.8839], ["O", 0.9504, 0.4623, 0.4905], ["O", 0.9582, 0.8097, 0.8467], ["O", 0.7902, 0.2912, 0.6671], ["O", 0.4389, 0.342, 0.8598], ["Ta", 0.6845, 0.4206, 0.6547], ["Ta", 0.7054, 0.305, 0.7548], ["O", 0.4621, 0.6693, 0.5646], ["Y", 0.7094, 0.7693, 0.7146], ["O", 0.0238, 0.6738, 0.6728], ["Ta", 0.295, 0.2991, 0.7563], ["O", 0.4406, 0.2176, 0.7599], ["O", 0.5397, 0.6573, 0.7189], ["O", 0.037, 0.0167, 0.4939], ["O", 0.6456, 0.4496, 0.7955], ["O", 0.0549, 0.738, 0.9495], ["O", 0.8775, 0.3626, 0.9823], ["O", 0.8559, 0.5939, 0.8497], ["O", 0.1761, 0.3557, 0.8041], ["O", 0.3695, 0.8816, 0.9819], ["Ta", 0.1477, 0.5914, 0.6363], ["O", 0.2417, 0.5299, 0.9436], ["Y", 0.9869, 0.8414, 0.6318], ["Y", 0.6521, 0.0397, 0.8029], ["O", 0.321, 0.1434, 0.6554], ["O", 0.7745, 0.0482, 0.5265], ["O", 0.5161, 0.4969, 0.6453], ["O", 0.2723, 0.4691, 0.6153]]}, "structure_after_r2scan": {"lattice_angstrom": [[10.88, 0.0, 0.0], [0.0, 10.88, 0.0], [0.0, 0.0, 30.425]], "sites_fractional": [["Si", 0.9869, 0.9816, 0.4428], ["Si", 0.2699, 0.2815, 0.4489], ["Si", 0.0114, 0.5163, 0.4487], ["Si", 0.2138, 0.729, 0.4483], ["Si", 0.5123, 0.001, 0.4516], ["Si", 0.7085, 0.224, 0.4497], ["Si", 0.4799, 0.4863, 0.4536], ["Si", 0.7719, 0.7787, 0.4422], ["Si", 0.1252, 0.3797, 0.4034], ["Si", 0.3713, 0.1219, 0.4083], ["Si", 0.1237, 0.8708, 0.3998], ["Si", 0.3732, 0.6287, 0.4076], ["Si", 0.6174, 0.3772, 0.4058], ["Si", 0.8701, 0.1314, 0.4062], ["Si", 0.6243, 0.8811, 0.4009], ["Si", 0.8741, 0.6239, 0.403], ["Si", 0.0005, 0.2513, 0.3594], ["Si", 0.2512, 0.0027, 0.3588], ["Si", 0.996, 0.7474, 0.3563], ["Si", 0.2519, 0.5038, 0.3586], ["Si", 0.496, 0.2465, 0.3597], ["Si", 0.7523, 0.0043, 0.3574], ["Si", 0.4988, 0.7479, 0.3591], ["Si", 0.7465, 0.4979, 0.3592], ["Si", 0.125, 0.125, 0.3129], ["Si", 0.375, 0.375, 0.3129], ["Si", 0.125, 0.625, 0.3129], ["Si", 0.375, 0.875, 0.3129], ["Si", 0.625, 0.125, 0.3129], ["Si", 0.875, 0.375, 0.3129], ["Si", 0.625, 0.625, 0.3129], ["Si", 0.875, 0.875, 0.3129], ["Si", 0.0, 0.0, 0.2682], ["Si", 0.25, 0.25, 0.2682], ["Si", 0.0, 0.5, 0.2682], ["Si", 0.25, 0.75, 0.2682], ["Si", 0.5, 0.0, 0.2682], ["Si", 0.75, 0.25, 0.2682], ["Si", 0.5, 0.5, 0.2682], ["Si", 0.75, 0.75, 0.2682], ["Si", 0.125, 0.375, 0.2235], ["Si", 0.375, 0.125, 0.2235], ["Si", 0.125, 0.875, 0.2235], ["Si", 0.375, 0.625, 0.2235], ["Si", 0.625, 0.375, 0.2235], ["Si", 0.875, 0.125, 0.2235], ["Si", 0.625, 0.875, 0.2235], ["Si", 0.875, 0.625, 0.2235], ["Si", 0.0, 0.25, 0.1788], ["Si", 0.25, 0.0, 0.1788], ["Si", 0.0, 0.75, 0.1788], ["Si", 0.25, 0.5, 0.1788], ["Si", 0.5, 0.25, 0.1788], ["Si", 0.75, 0.0, 0.1788], ["Si", 0.5, 0.75, 0.1788], ["Si", 0.75, 0.5, 0.1788], ["Si", 0.125, 0.125, 0.1341], ["Si", 0.375, 0.375, 0.1341], ["Si", 0.125, 0.625, 0.1341], ["Si", 0.375, 0.875, 0.1341], ["Si", 0.625, 0.125, 0.1341], ["Si", 0.875, 0.375, 0.1341], ["Si", 0.625, 0.625, 0.1341], ["Si", 0.875, 0.875, 0.1341], ["Si", 0.0035, 0.9988, 0.09], ["Si", 0.2482, 0.2495, 0.0895], ["Si", 0.0076, 0.4969, 0.0877], ["Si", 0.2531, 0.7421, 0.0896], ["Si", 0.5107, 0.9941, 0.0898], ["Si", 0.7486, 0.2502, 0.0866], ["Si", 0.5069, 0.4968, 0.0859], ["Si", 0.7538, 0.7448, 0.0861], ["Si", 0.1312, 0.3718, 0.0393], ["Si", 0.3864, 0.1268, 0.0509], ["Si", 0.132, 0.8726, 0.0471], ["Si", 0.3745, 0.6199, 0.0416], ["Si", 0.6329, 0.3759, 0.0358], ["Si", 0.879, 0.1199, 0.0444], ["Si", 0.6305, 0.8738, 0.0391], ["Si", 0.8905, 0.6233, 0.0413], ["Si", 0.9849, 0.2563, 0.9981], ["Si", 0.2817, 0.9834, 0.0098], ["Si", 0.9984, 0.7772, 0.9975], ["Si", 0.279, 0.4736, 0.993], ["Si", 0.4779, 0.2552, 0.9985], ["Si", 0.7826, 0.9808, 0.9955], ["Si", 0.4751, 0.7684, 0.9979], ["Si", 0.7954, 0.48, 0.9929], ["O", 0.2372, 0.7947, 0.4944], ["O", 0.2229, 0.1074, 0.7995], ["O", 0.5301, 0.5359, 0.5015], ["Ta", 0.4433, 0.5429, 0.7018], ["O", 0.7051, 0.5831, 0.5661], ["Y", 0.963, 0.5516, 0.7144], ["O", 0.4997, 0.1639, 0.9578], ["O", 0.6252, 0.7399, 0.8175], ["O", 0.2084, 0.0668, 0.9741], ["O", 0.6939, 0.2668, 0.8097], ["Ta", 0.6172, 0.7029, 0.5402], ["O", 0.7991, 0.9298, 0.7793], ["O", 0.8832, 0.8712, 0.9827], ["O", 0.9682, 0.2975, 0.8566], ["O", 0.5472, 0.1142, 0.6442], ["Ta", 0.2343, 0.3321, 0.6435], ["O", 0.372, 0.4942, 0.7571], ["O", 0.3767, 0.3799, 0.4666], ["O", 0.0461, 0.5761, 0.5855], ["O", 0.7023, 0.789, 0.9035], ["O", 0.1172, 0.6184, 0.4598], ["O", 0.0532, 0.8894, 0.7794], ["O", 0.0001, 0.0221, 0.6757], ["Ta", 0.736, 0.616, 0.805], ["O", 0.7432, 0.0478, 0.9494], ["O", 0.808, 0.052, 0.8546], ["O", 0.7332, 0.276, 0.5005], ["O", 0.6097, 0.1151, 0.4604], ["Y", 0.1266, 0.1593, 0.5478], ["Y", 0.272, 0.4598, 0.8761], ["Ta", 0.095, 0.2208, 0.8274], ["O", 0.9004, 0.8022, 0.5655], ["O", 0.1973, 0.2403, 0.4923], ["Y", 0.2647, 0.7558, 0.903], ["O", 0.24, 0.8082, 0.8291], ["Ta", 0.9277, 0.9717, 0.8175], ["O", 0.3791, 0.3627, 0.983], ["O", 0.8689, 0.2794, 0.5763], ["Y", 0.3436, 0.8565, 0.5464], ["O", 0.2977, 0.9578, 0.7117], ["O", 0.5186, 0.0777, 0.8551], ["O", 0.4749, 0.9256, 0.4955], ["O", 0.2243, 0.7703, 0.6123], ["O", 0.6436, 0.5496, 0.867], ["O", 0.6061, 0.426, 0.7085], ["Y", 0.3646, 0.8225, 0.6681], ["Y", 0.8497, 0.195, 0.9047], ["Ta", 0.5575, 0.7079, 0.8862], ["Ta", 0.0882, 0.7305, 0.8167], ["O", 0.5463, 0.1514, 0.5595], ["Y", 0.8805, 0.6943, 0.9081], ["O", 0.3503, 0.2904, 0.5885], ["O", 0.3564, 0.3747, 0.6891], ["O", 0.7894, 0.5584, 0.9482], ["Ta", 0.4095, 0.1228, 0.6014], ["O", 0.5086, 0.71, 0.9499], ["O", 0.1002, 0.2514, 0.6149], ["Ta", 0.6106, 0.3796, 0.852], ["O", 0.3073, 0.6297, 0.6784], ["O", 0.5484, 0.9097, 0.6818], ["O", 0.4479, 0.9349, 0.6085], ["Ta", 0.6344, 0.9537, 0.6274], ["O", 0.5186, 0.9603, 0.7688], ["O", 0.6482, 0.8428, 0.5771], ["Ta", 0.9077, 0.9428, 0.533], ["O", 0.8173, 0.5219, 0.6471], ["O", 0.6846, 0.303, 0.8984], ["O", 0.9852, 0.1265, 0.7883], ["Ta", 0.167, 0.106, 0.915], ["Y", 0.4678, 0.0869, 0.7122], ["Y", 0.3687, 0.9732, 0.8225], ["O", 0.1151, 0.4601, 0.6689], ["O", 0.8683, 0.3845, 0.7443], ["Y", 0.8874, 0.4852, 0.5595], ["O", 0.0478, 0.0683, 0.8703], ["O", 0.705, 0.7366, 0.4878], ["O", 0.6431, 0.3525, 0.5902], ["O", 0.9892, 0.024, 0.5799], ["O", 0.3959, 0.6184, 0.8791], ["Y", 0.1273, 0.0423, 0.7335], ["O", 0.1757, 0.2504, 0.7169], ["O", 0.2818, 0.049, 0.565], ["O", 0.0188, 0.1895, 0.9499], ["O", 0.073, 0.6282, 0.7685], ["O", 0.7932, 0.6599, 0.748], ["O", 0.882, 0.8764, 0.4647], ["O", 0.7643, 0.8708, 0.6605], ["O", 0.7544, 0.0791, 0.6094], ["Y", 0.919, 0.1771, 0.6405], ["O", 0.2785, 0.9902, 0.8955], ["Y", 0.456, 0.4678, 0.5719], ["O", 0.4594, 0.8487, 0.8781], ["Ta", 0.7153, 0.199, 0.5567], ["O", 0.1346, 0.6248, 0.865], ["O", 0.6632, 0.1599, 0.7362], ["Y", 0.5527, 0.0128, 0.919], ["O", 0.2106, 0.2483, 0.8841], ["O", 0.9478, 0.4707, 0.4939], ["O", 0.9677, 0.8281, 0.8535], ["O", 0.7669, 0.2861, 0.6724], ["O", 0.4456, 0.3668, 0.856], ["Ta", 0.6841, 0.4212, 0.6475], ["Ta", 0.7109, 0.3253, 0.7474], ["O", 0.4547, 0.6823, 0.5617], ["Y", 0.6714, 0.8243, 0.7306], ["O", 0.0333, 0.6972, 0.6679], ["Ta", 0.2942, 0.3324, 0.7529], ["O", 0.4224, 0.2302, 0.762], ["O", 0.5245, 0.6874, 0.715], ["O", 0.0357, 0.0189, 0.4939], ["O", 0.6509, 0.4674, 0.7894], ["O", 0.0553, 0.7441, 0.9489], ["O", 0.8781, 0.3538, 0.9801], ["O", 0.8759, 0.6154, 0.8389], ["O", 0.1888, 0.3622, 0.8053], ["O", 0.3737, 0.882, 0.9821], ["Ta", 0.1542, 0.6139, 0.6295], ["O", 0.2402, 0.5249, 0.9449], ["Y", 0.9559, 0.861, 0.6356], ["Y", 0.6552, 0.0692, 0.8045], ["O", 0.3144, 0.1601, 0.6531], ["O", 0.7747, 0.0464, 0.5272], ["O", 0.5224, 0.5134, 0.6404], ["O", 0.2727, 0.4853, 0.6089]]}, "definitions": "The barrier for holes is the channel's valence edge less the insulator's, and that for electrons is the insulator's conduction edge less the channel's. By our own rule, the glass's valence edge passes over one filled level for every 20 anions, which in oxides usually puts it 0.2 to 0.7 eV under the highest, and with nitrogen can put it further. Its conduction edge passes over up to as many empty levels that are spread over fewer than ten atoms.", "run_times": ["r²SCAN and HSE06 on the channel's crystal in our DFT code (8 atoms): 26 s on 16 vCPUs (Intel Xeon).", "melt, quench and vibrations of the glass with PET-MAD, 6 runs (96 atoms): 1,339 to 1,531 s each on 4 vCPUs (AMD EPYC).", "r²SCAN relaxation of the glass in our DFT code, 6 runs (96 atoms): 94 to 526 s each on 16 vCPUs (AMD EPYC, Intel Xeon).", "levels of the glass in our DFT code, once with HSE06 and twice with dielectric-dependent PBE0, 6 runs (96 atoms): 187 to 313 s each on 16 vCPUs (AMD EPYC, Intel Xeon).", "melt and quench of the insulator on the channel with PET-MAD, 10 runs (212 atoms): 615 to 3,014 s each on 16 vCPUs (AMD EPYC, Intel Xeon).", "r²SCAN relaxation of the stack in our DFT code, 10 runs (212 atoms): 126 to 382 s each on 16 vCPUs (AMD EPYC, Intel Xeon)."]}